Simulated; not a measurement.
{"formula": "Zr3Cu4Ga2", "space_group": "C2/m", "property": "orbital make-up of the electronic states", "method": {"name": "r²SCAN, with Löwdin's projections of the states", "program": "our DFT code", "known_error": "In our tests on 61 crystals, our DFT code and VASP agreed within 0.05 eV on a centre and 1 point on a share nine times in ten, but another choice of orbitals often changes a share by 10 to 60% of itself, and typically moves a centre by 0.1 eV, or by 0.3 for an early metal's d and 0.7 for a metal's p."}, "notes": ["Our DFT code projects the states on free atoms' orbitals, made orthogonal by Löwdin's method, and our own script averages over energy, so counts and shares are approximate.", "A shell's centre is the mean energy of the middle 80% of its filled states, over all its element's atoms, and its marks are the means around their 10% and 90% points. Its count includes its share of the bonds, so a formally empty shell has one too.", "Energies are from the Fermi level, and states are counted down to −12 eV, or −17 for Zr 4d, Ga 4s and Ga 4p. A shell may have gaps between its marks, so its centre is a mean and needn't be a level. Weight in a distant band can pull a mark far out, and the centre too.", "Densities of states are of both spins, and are converged to about 5%, except beside narrow peaks and in dips. Those at the Fermi level are averaged over about 0.1 eV, so beside a steep edge they take in its tail.", "The rest of the states lies in shells that aren't named, such as most elements' outer s, or in no orbital, as between the atoms. Most metals' empty p shells aren't projected on, so their neighbours' counts and shares take in part of that weight."], "structure": {"cell": {"a": 9.708, "b": 4.174, "c": 7.978, "beta": 115.85}, "sites": [["Zr", "2a", 0, 0, 0], ["Zr", "4i", 0.3424, 0, 0.3201], ["Cu", "4i", 0.0862, 0, 0.4207], ["Cu", "4i", 0.291, 0, 0.957], ["Ga", "4i", 0.3783, 0, 0.7136]], "relaxed_in": "r²SCAN", "starting_structure": "a calculated one from the Alexandria database"}, "values": {"filled_shells": {"Zr 4d": {"electrons_per_atom": 3.1, "centre_eV": -2.12, "lower_mark_eV": -5.2, "upper_mark_eV": -0.3}, "Cu 3d": {"electrons_per_atom": 9.6, "centre_eV": -3.31, "lower_mark_eV": -4.1, "upper_mark_eV": -2.4}, "Ga 4s": {"electrons_per_atom": 1.2, "centre_eV": -6.83, "lower_mark_eV": -8.5, "upper_mark_eV": -2.4}, "Ga 4p": {"electrons_per_atom": 2.8, "centre_eV": -2.55, "lower_mark_eV": -5.3, "upper_mark_eV": -0.4}}, "states_at_the_fermi_level_per_eV_per_atom": 0.6, "mean_states_per_eV_per_atom_in_ranges_from_the_fermi_level": {"−1.5 to 0 eV": 0.68, "−0.3 to 0 eV": 0.68, "0 to 0.3 eV": 0.59, "0 to 1.5 eV": 0.47}, "shares_at_the_fermi_level_percent": {"Zr 4d": 65, "Ga 4p": 12, "Cu 3d": 12, "the rest": 10}, "states_at_the_fermi_level_per_eV_per_atom_of_its_element": {"Zr 4d": 1.16, "Cu 3d": 0.16, "Ga 4s": 0.011, "Ga 4p": 0.33}}, "ground_state": {"method": "r²SCAN", "program": "our DFT code", "energy_above_hull_meV_per_atom": 59, "magnetic_order": "none"}, "notes_on_the_results": {"notes": ["Within 1.5 eV of the Fermi level the density of states, per eV and atom and averaged over about 0.1 eV, is highest (0.87) at −0.35 eV. Within 1.5 eV of the Fermi level it is lowest (0.35) at +1.40 eV."]}, "run_times": {"this_property": ["Our DFT code, r²SCAN single point with density of states (9 atoms, 10×10×10 k-mesh, 18×18×18 k-mesh for the density of states): 96 s on 16 vCPUs (AMD EPYC)."]}}